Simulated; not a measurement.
{"material": "amorphous Nb₀.₇B₀.₃O₂.₂ on GaN", "family": "amorphous insulators on GaN and silicon carbide", "design": {"channel": "GaN", "host": "Nb", "guest": "B", "share": 0.3, "nitrogen": 0}, "what": "one periodic stack of amorphous Nb₀.₇B₀.₃O₂.₂ and GaN(0001), with two interfaces", "formula": "Ga120Nb24B10H18N120O84", "method": "Quenched from the melt with the learned potential PET-MAD, and partly relaxed in r²SCAN with the channel's inner planes held. The barriers use this stack's line-up, HSE06 edges for the channel, and dielectric-dependent PBE0 edges for the vibrating glass. The channel is two mirrored halves, whose backs are capped with hydrogen and face each other across a gap.", "check_against_measurements": {"summary": "Barriers for holes were compared with 18 photoemission values from three groups, mostly of simple oxides on GaN. A change of insulator within one group's values was 0.63 eV off, against 1.03 eV for predicting no change, but among the metal oxides alone it was hardly better than predicting no change. Barriers for electrons failed the same check (1.6 eV off, no better than no change), and oxynitrides, the interface's own dipole and the other properties are unchecked.", "properties": {"barrier for holes": {"bar": "missed, with an error in a change of 0.63 eV, where 0.5 was allowed and predicting no change gives 1.03", "least_change_taken_as_resolved": "0.65 eV"}}, "failed": {"barrier for electrons": "an error in a change of 1.63 eV, against a bar of 0.50 and 1.60 for predicting no change"}}, "known_limit": "Against 12 measured cases on GaN and SiC, ten of this method's conduction edges were within about 0.8 eV, as often high as low. MgO's was about 3 eV too low, and that of an oxide of Al and Ti 1.5 eV too high. So a change in the barrier for electrons between insulators was no better than predicting none.", "caveats": ["By our own rule, a cell is partly crystallised if its cations' strongest Bragg peak is over half a perfect crystal's. Glassy ones have 0.15 to 0.4 of it, and some lie between.", "The hybrid's gaps of these glasses can miss those of real films by about 2 eV either way. Silica's is 9.9 eV against a measured 8.9 (Afanas'ev and Stesmans, 2000), and MgO's barriers on GaN are 2.3 eV for holes and 0.1 for electrons, against a measured 1.2 and 2.8 (Supardan and colleagues, 2019)."], "quench_ps": 14.1, "partly_crystallised": false, "strongest_bragg_peak_of_the_cations": 0.205, "barriers_ev": {"electrons": 0.888, "holes": 1.408}, "r2scan_gap_at_one_k_point_ev": 2.38, "largest_force_left_ev_angstrom": 0.445, "structure_from_learned_potential": {"lattice_angstrom": [[9.567, 5.524, 0.0], [-9.567, 5.524, 0.0], [0.0, 0.0, 48.441]], "sites_fractional": [["Ga", 0.9994, 0.5036, 0.5795], ["Ga", 0.1681, 0.8353, 0.58], ["Ga", 0.9988, 0.0055, 0.5783], ["Ga", 0.1648, 0.335, 0.5793], ["Ga", 0.3317, 0.6667, 0.579], ["Ga", 0.3319, 0.1657, 0.579], ["Ga", 0.4987, 0.5005, 0.5802], ["Ga", 0.6654, 0.8341, 0.5775], ["Ga", 0.5003, 0.0019, 0.5795], ["Ga", 0.6671, 0.3342, 0.5793], ["Ga", 0.8273, 0.6629, 0.5781], ["Ga", 0.8305, 0.1666, 0.5779], ["N", 0.166, 0.668, 0.566], ["N", 0.3339, 0.0006, 0.5657], ["N", 0.1672, 0.1699, 0.5657], ["N", 0.3328, 0.5013, 0.5661], ["N", 0.4984, 0.8343, 0.566], ["N", 0.5004, 0.3348, 0.5668], ["N", 0.6622, 0.6659, 0.5656], ["N", 0.8311, 0.0007, 0.5644], ["N", 0.6637, 0.1671, 0.5656], ["N", 0.8325, 0.4991, 0.5649], ["N", 0.9982, 0.8341, 0.5677], ["N", 0.9984, 0.3353, 0.5666], ["Ga", 0.1666, 0.6668, 0.5258], ["Ga", 0.3337, 0.0001, 0.5257], ["Ga", 0.1671, 0.1675, 0.5256], ["Ga", 0.3336, 0.5003, 0.5259], ["Ga", 0.4996, 0.8337, 0.5257], ["Ga", 0.5004, 0.3338, 0.5262], ["Ga", 0.6655, 0.666, 0.5255], ["Ga", 0.8331, 0.0001, 0.5249], ["Ga", 0.6659, 0.1666, 0.5255], ["Ga", 0.8333, 0.4993, 0.5253], ["Ga", 0.0002, 0.8334, 0.5262], ["Ga", 0.0, 0.3339, 0.5259], ["N", 0.0, 0.5, 0.5124], ["N", 0.1667, 0.8333, 0.5124], ["N", 0.0, 0.0, 0.5124], ["N", 0.1667, 0.3333, 0.5124], ["N", 0.3333, 0.6667, 0.5124], ["N", 0.3333, 0.1667, 0.5124], ["N", 0.5, 0.5, 0.5124], ["N", 0.6667, 0.8333, 0.5124], ["N", 0.5, 0.0, 0.5124], ["N", 0.6667, 0.3333, 0.5124], ["N", 0.8333, 0.6667, 0.5124], ["N", 0.8333, 0.1667, 0.5124], ["Ga", 0.0, 0.5, 0.472], ["Ga", 0.1667, 0.8333, 0.472], ["Ga", 0.0, 0.0, 0.472], ["Ga", 0.1667, 0.3333, 0.472], ["Ga", 0.3333, 0.6667, 0.472], ["Ga", 0.3333, 0.1667, 0.472], ["Ga", 0.5, 0.5, 0.472], ["Ga", 0.6667, 0.8333, 0.472], ["Ga", 0.5, 0.0, 0.472], ["Ga", 0.6667, 0.3333, 0.472], ["Ga", 0.8333, 0.6667, 0.472], ["Ga", 0.8333, 0.1667, 0.472], ["N", 0.1667, 0.6667, 0.4588], ["N", 0.3333, 1.0, 0.4588], ["N", 0.1667, 0.1667, 0.4588], ["N", 0.3333, 0.5, 0.4588], ["N", 0.5, 0.8333, 0.4588], ["N", 0.5, 0.3333, 0.4588], ["N", 0.6667, 0.6667, 0.4588], ["N", 0.8333, 1.0, 0.4588], ["N", 0.6667, 0.1667, 0.4588], ["N", 0.8333, 0.5, 0.4588], ["N", 0.0, 0.8333, 0.4588], ["N", 1.0, 0.3333, 0.4588], ["Ga", 0.1667, 0.6667, 0.4184], ["Ga", 0.3333, 1.0, 0.4184], ["Ga", 0.1667, 0.1667, 0.4184], ["Ga", 0.3333, 0.5, 0.4184], ["Ga", 0.5, 0.8333, 0.4184], ["Ga", 0.5, 0.3333, 0.4184], ["Ga", 0.6667, 0.6667, 0.4184], ["Ga", 0.8333, 1.0, 0.4184], ["Ga", 0.6667, 0.1667, 0.4184], ["Ga", 0.8333, 0.5, 0.4184], ["Ga", 0.0, 0.8333, 0.4184], ["Ga", 1.0, 0.3333, 0.4184], ["N", 0.0, 0.5, 0.4052], ["N", 0.1667, 0.8333, 0.4052], ["N", 0.0, 0.0, 0.4052], ["N", 0.1667, 0.3333, 0.4052], ["N", 0.3333, 0.6667, 0.4052], ["N", 0.3333, 0.1667, 0.4052], ["N", 0.5, 0.5, 0.4052], ["N", 0.6667, 0.8333, 0.4052], ["N", 0.5, 0.0, 0.4052], ["N", 0.6667, 0.3333, 0.4052], ["N", 0.8333, 0.6667, 0.4052], ["N", 0.8333, 0.1667, 0.4052], ["Ga", 0.0, 0.5, 0.3648], ["Ga", 0.1667, 0.8333, 0.3648], ["Ga", 0.0, 0.0, 0.3648], ["Ga", 0.1667, 0.3333, 0.3648], ["Ga", 0.3333, 0.6667, 0.3648], ["Ga", 0.3333, 0.1667, 0.3648], ["Ga", 0.5, 0.5, 0.3648], ["Ga", 0.6667, 0.8333, 0.3648], ["Ga", 0.5, 0.0, 0.3648], ["Ga", 0.6667, 0.3333, 0.3648], ["Ga", 0.8333, 0.6667, 0.3648], ["Ga", 0.8333, 0.1667, 0.3648], ["N", 0.1667, 0.6667, 0.3515], ["N", 0.3333, 1.0, 0.3515], ["N", 0.1667, 0.1667, 0.3515], ["N", 0.3333, 0.5, 0.3515], ["N", 0.5, 0.8333, 0.3515], ["N", 0.5, 0.3333, 0.3515], ["N", 0.6667, 0.6667, 0.3515], ["N", 0.8333, 1.0, 0.3515], ["N", 0.6667, 0.1667, 0.3515], ["N", 0.8333, 0.5, 0.3515], ["N", 0.0, 0.8333, 0.3515], ["N", 1.0, 0.3333, 0.3515], ["H", 0.3333, 1.0, 0.3305], ["H", 0.1667, 0.1667, 0.3305], ["H", 0.3333, 0.5, 0.3305], ["H", 0.5, 0.8333, 0.3305], ["H", 0.6667, 0.6667, 0.3305], ["H", 0.6667, 0.1667, 0.3305], ["H", 0.8333, 0.5, 0.3305], ["H", 0.0, 0.8333, 0.3305], ["H", 1.0, 0.3333, 0.3305], ["Ga", 0.0, 0.5028, 0.9997], ["Ga", 0.1604, 0.8322, 0.0037], ["Ga", 0.9994, 0.0006, 0.0019], ["Ga", 0.175, 0.3337, 0.9989], ["Ga", 0.332, 0.6714, 0.9995], ["Ga", 0.3298, 0.16, 0.0004], ["Ga", 0.5026, 0.5083, 0.9997], ["Ga", 0.6691, 0.8341, 0.9999], ["Ga", 0.4992, 0.003, 0.9997], ["Ga", 0.6671, 0.3345, 0.9988], ["Ga", 0.8308, 0.6682, 0.9974], ["Ga", 0.8326, 0.1649, 0.0], ["N", 0.165, 0.6663, 0.0145], ["N", 0.3315, 0.9974, 0.0147], ["N", 0.1677, 0.1666, 0.0138], ["N", 0.3332, 0.5047, 0.0127], ["N", 0.5023, 0.8365, 0.012], ["N", 0.497, 0.3333, 0.0112], ["N", 0.6695, 0.6695, 0.0142], ["N", 0.833, 0.0006, 0.0141], ["N", 0.6678, 0.169, 0.0128], ["N", 0.8331, 0.5028, 0.0122], ["N", 0.9919, 0.8314, 0.0144], ["N", 0.0039, 0.334, 0.0108], ["Ga", 0.1667, 0.6661, 0.0541], ["Ga", 0.3336, 0.9999, 0.0543], ["Ga", 0.167, 0.1668, 0.0538], ["Ga", 0.3336, 0.5009, 0.0531], ["Ga", 0.5006, 0.8337, 0.0529], ["Ga", 0.4999, 0.3337, 0.0527], ["Ga", 0.668, 0.6674, 0.0536], ["Ga", 0.8329, 0.9996, 0.0539], ["Ga", 0.6669, 0.1672, 0.0532], ["Ga", 0.8334, 0.5014, 0.0528], ["Ga", 0.9975, 0.8322, 0.0541], ["Ga", 0.001, 0.3336, 0.0526], ["N", 0.0, 0.5, 0.0668], ["N", 0.1667, 0.8333, 0.0668], ["N", 0.0, 0.0, 0.0668], ["N", 0.1667, 0.3333, 0.0668], ["N", 0.3333, 0.6667, 0.0668], ["N", 0.3333, 0.1667, 0.0668], ["N", 0.5, 0.5, 0.0668], ["N", 0.6667, 0.8333, 0.0668], ["N", 0.5, 0.0, 0.0668], ["N", 0.6667, 0.3333, 0.0668], ["N", 0.8333, 0.6667, 0.0668], ["N", 0.8333, 0.1667, 0.0668], ["Ga", 0.0, 0.5, 0.1072], ["Ga", 0.1667, 0.8333, 0.1072], ["Ga", 0.0, 0.0, 0.1072], ["Ga", 0.1667, 0.3333, 0.1072], ["Ga", 0.3333, 0.6667, 0.1072], ["Ga", 0.3333, 0.1667, 0.1072], ["Ga", 0.5, 0.5, 0.1072], ["Ga", 0.6667, 0.8333, 0.1072], ["Ga", 0.5, 0.0, 0.1072], ["Ga", 0.6667, 0.3333, 0.1072], ["Ga", 0.8333, 0.6667, 0.1072], ["Ga", 0.8333, 0.1667, 0.1072], ["N", 0.1667, 0.6667, 0.1204], ["N", 0.3333, 1.0, 0.1204], ["N", 0.1667, 0.1667, 0.1204], ["N", 0.3333, 0.5, 0.1204], ["N", 0.5, 0.8333, 0.1204], ["N", 0.5, 0.3333, 0.1204], ["N", 0.6667, 0.6667, 0.1204], ["N", 0.8333, 1.0, 0.1204], ["N", 0.6667, 0.1667, 0.1204], ["N", 0.8333, 0.5, 0.1204], ["N", 0.0, 0.8333, 0.1204], ["N", 1.0, 0.3333, 0.1204], ["Ga", 0.1667, 0.6667, 0.1608], ["Ga", 0.3333, 1.0, 0.1608], ["Ga", 0.1667, 0.1667, 0.1608], ["Ga", 0.3333, 0.5, 0.1608], ["Ga", 0.5, 0.8333, 0.1608], ["Ga", 0.5, 0.3333, 0.1608], ["Ga", 0.6667, 0.6667, 0.1608], ["Ga", 0.8333, 1.0, 0.1608], ["Ga", 0.6667, 0.1667, 0.1608], ["Ga", 0.8333, 0.5, 0.1608], ["Ga", 0.0, 0.8333, 0.1608], ["Ga", 1.0, 0.3333, 0.1608], ["N", 0.0, 0.5, 0.1741], ["N", 0.1667, 0.8333, 0.1741], ["N", 0.0, 0.0, 0.1741], ["N", 0.1667, 0.3333, 0.1741], ["N", 0.3333, 0.6667, 0.1741], ["N", 0.3333, 0.1667, 0.1741], ["N", 0.5, 0.5, 0.1741], ["N", 0.6667, 0.8333, 0.1741], ["N", 0.5, 0.0, 0.1741], ["N", 0.6667, 0.3333, 0.1741], ["N", 0.8333, 0.6667, 0.1741], ["N", 0.8333, 0.1667, 0.1741], ["Ga", 0.0, 0.5, 0.2145], ["Ga", 0.1667, 0.8333, 0.2145], ["Ga", 0.0, 0.0, 0.2145], ["Ga", 0.1667, 0.3333, 0.2145], ["Ga", 0.3333, 0.6667, 0.2145], ["Ga", 0.3333, 0.1667, 0.2145], ["Ga", 0.5, 0.5, 0.2145], ["Ga", 0.6667, 0.8333, 0.2145], ["Ga", 0.5, 0.0, 0.2145], ["Ga", 0.6667, 0.3333, 0.2145], ["Ga", 0.8333, 0.6667, 0.2145], ["Ga", 0.8333, 0.1667, 0.2145], ["N", 0.1667, 0.6667, 0.2277], ["N", 0.3333, 1.0, 0.2277], ["N", 0.1667, 0.1667, 0.2277], ["N", 0.3333, 0.5, 0.2277], ["N", 0.5, 0.8333, 0.2277], ["N", 0.5, 0.3333, 0.2277], ["N", 0.6667, 0.6667, 0.2277], ["N", 0.8333, 1.0, 0.2277], ["N", 0.6667, 0.1667, 0.2277], ["N", 0.8333, 0.5, 0.2277], ["N", 0.0, 0.8333, 0.2277], ["N", 1.0, 0.3333, 0.2277], ["H", 0.3333, 1.0, 0.2487], ["H", 0.1667, 0.1667, 0.2487], ["H", 0.3333, 0.5, 0.2487], ["H", 0.5, 0.8333, 0.2487], ["H", 0.6667, 0.6667, 0.2487], ["H", 0.6667, 0.1667, 0.2487], ["H", 0.8333, 0.5, 0.2487], ["H", 0.0, 0.8333, 0.2487], ["H", 1.0, 0.3333, 0.2487], ["O", 0.3391, 0.6842, 0.6173], ["Nb", 0.6554, 0.3816, 0.7919], ["O", 0.6843, 0.845, 0.6158], ["O", 0.4696, 0.4879, 0.6183], ["O", 0.3378, 0.9004, 0.7561], ["O", 0.2486, 0.7323, 0.8628], ["O", 0.2093, 0.8485, 0.6168], ["Nb", 0.3278, 0.297, 0.933], ["O", 0.9269, 0.7582, 0.6939], ["Nb", 0.8371, 0.512, 0.637], ["O", 0.3703, 0.4404, 0.9078], ["O", 0.3035, 0.7009, 0.9628], ["Nb", 0.5022, 0.6276, 0.8939], ["O", 0.4181, 0.1594, 0.7083], ["O", 0.2021, 0.1225, 0.9169], ["O", 0.6231, 0.7384, 0.707], ["O", 0.9722, 0.1072, 0.8563], ["Nb", 0.8326, 0.0054, 0.9369], ["O", 0.9818, 0.7287, 0.8228], ["Nb", 0.9079, 0.0017, 0.8234], ["O", 0.6389, 0.5123, 0.7701], ["O", 0.7395, 0.4739, 0.9195], ["O", 0.7075, 0.4886, 0.8264], ["B", 0.3878, 0.7936, 0.8567], ["O", 0.6061, 0.2426, 0.759], ["Nb", 0.6975, 0.1785, 0.6452], ["O", 0.8068, 0.8141, 0.8314], ["O", 0.2836, 0.9319, 0.9307], ["O", 0.9855, 0.0454, 0.6147], ["O", 0.1088, 0.8143, 0.9669], ["O", 0.9373, 0.3488, 0.8793], ["B", 0.4935, 0.1034, 0.6951], ["O", 0.6931, 0.3281, 0.6176], ["O", 0.6982, 0.3506, 0.9618], ["O", 0.6945, 0.8262, 0.9611], ["O", 0.0456, 0.5392, 0.8294], ["O", 0.9235, 0.6107, 0.8739], ["O", 0.3344, 0.5236, 0.6723], ["O", 0.7755, 0.5454, 0.6721], ["O", 0.4563, 0.7164, 0.8588], ["O", 0.0016, 0.7618, 0.6472], ["Nb", 0.3771, 0.8353, 0.6397], ["B", 0.3644, 0.0191, 0.9517], ["O", 0.7889, 0.6689, 0.9589], ["O", 0.4526, 0.9228, 0.8445], ["O", 0.8244, 0.3414, 0.6599], ["Nb", 0.6021, 0.6015, 0.7396], ["O", 0.3975, 0.6246, 0.8042], ["B", 0.6495, 0.3801, 0.9394], ["O", 0.7746, 0.6016, 0.6138], ["O", 0.2423, 0.3245, 0.9633], ["O", 0.0202, 0.5359, 0.9619], ["O", 0.4352, 0.7132, 0.9117], ["O", 0.3038, 0.0994, 0.9625], ["Nb", 0.4543, 0.1003, 0.743], ["Nb", 0.3439, 0.505, 0.8356], ["O", 0.4657, 0.8046, 0.67], ["O", 0.9797, 0.1627, 0.9154], ["Nb", 0.0419, 0.6287, 0.7964], ["Nb", 0.318, 0.412, 0.6417], ["O", 0.3289, 0.1633, 0.6161], ["Nb", 0.8293, 0.6666, 0.9121], ["O", 0.179, 0.9979, 0.6507], ["O", 0.1124, 0.8188, 0.7781], ["O", 0.2813, 0.0644, 0.7684], ["O", 0.4764, 0.0227, 0.9628], ["O", 0.7815, 0.0394, 0.8067], ["O", 0.2358, 0.8237, 0.6625], ["B", 0.2602, 0.1268, 0.6405], ["O", 0.9133, 0.8858, 0.9191], ["Nb", 0.881, 0.1631, 0.8832], ["O", 0.8794, 0.882, 0.6607], ["O", 0.3688, 0.7089, 0.7308], ["O", 0.5077, 0.3175, 0.9334], ["O", 0.7517, 0.0588, 0.6628], ["O", 0.9893, 0.531, 0.6172], ["O", 0.5286, 0.1184, 0.6682], ["O", 0.5687, 0.724, 0.7621], ["O", 0.4791, 0.5043, 0.8561], ["B", 0.9419, 0.8066, 0.6673], ["O", 0.6382, 0.2076, 0.8125], ["O", 0.2797, 0.0832, 0.8339], ["O", 0.1743, 0.3661, 0.6172], ["O", 0.2027, 0.6407, 0.7794], ["O", 0.0285, 0.7528, 0.9201], ["Nb", 0.4089, 0.7426, 0.7733], ["O", 0.462, 0.2952, 0.7972], ["Nb", 0.155, 0.6841, 0.9424], ["Nb", 0.8259, 0.9804, 0.6365], ["O", 0.7289, 0.0103, 0.9071], ["O", 0.7395, 0.5791, 0.7191], ["O", 0.2025, 0.4745, 0.861], ["O", 0.7242, 0.0961, 0.8565], ["O", 0.2765, 0.2397, 0.6568], ["Nb", 0.2659, 0.1676, 0.8058], ["O", 0.7402, 0.6832, 0.8786], ["O", 0.2524, 0.3275, 0.8178], ["O", 0.8197, 0.1182, 0.9631], ["O", 0.514, 0.9108, 0.7914], ["O", 0.5103, 0.9993, 0.6187], ["Nb", 0.1003, 0.9451, 0.9373], ["O", 0.6513, 0.6699, 0.9229], ["O", 0.8045, 0.1433, 0.6154], ["O", 0.8717, 0.4918, 0.7826], ["O", 0.434, 0.4999, 0.7239], ["O", 0.5319, 0.0355, 0.7146], ["O", 0.5313, 0.5665, 0.9639], ["B", 0.2326, 0.9174, 0.7684], ["Nb", 0.8264, 0.6521, 0.845], ["Nb", 0.618, 0.0425, 0.824], ["O", 0.1294, 0.5889, 0.9085], ["B", 0.8146, 0.6251, 0.6957], ["O", 0.056, 0.0549, 0.7996], ["Nb", 0.0844, 0.5531, 0.8698], ["B", 0.6582, 0.6768, 0.9535], ["O", 0.01, 0.0084, 0.9633], ["Nb", 0.4409, 0.6746, 0.6996], ["B", 0.1534, 0.8603, 0.6437]]}, "structure_after_r2scan": {"lattice_angstrom": [[9.567, 5.524, 0.0], [-9.567, 5.524, 0.0], [0.0, 0.0, 48.441]], "sites_fractional": [["Ga", 0.0014, 0.5031, 0.5795], ["Ga", 0.1697, 0.8337, 0.5801], ["Ga", 0.0005, 0.005, 0.5783], ["Ga", 0.1666, 0.3343, 0.5795], ["Ga", 0.3337, 0.6661, 0.5788], ["Ga", 0.3317, 0.1652, 0.5799], ["Ga", 0.5002, 0.4986, 0.58], ["Ga", 0.667, 0.8334, 0.5778], ["Ga", 0.5021, 0.0012, 0.5797], ["Ga", 0.6691, 0.3334, 0.5798], ["Ga", 0.8286, 0.6616, 0.5784], ["Ga", 0.8323, 0.1655, 0.5779], ["N", 0.1678, 0.6673, 0.5659], ["N", 0.3353, 0.0014, 0.5664], ["N", 0.1684, 0.1694, 0.5656], ["N", 0.3344, 0.5004, 0.5661], ["N", 0.5004, 0.8343, 0.566], ["N", 0.5012, 0.3321, 0.567], ["N", 0.664, 0.6652, 0.5658], ["N", 0.8325, 0.9997, 0.5645], ["N", 0.6655, 0.1665, 0.5658], ["N", 0.8338, 0.4982, 0.5651], ["N", 0.9997, 0.8331, 0.5679], ["N", 0.0003, 0.3349, 0.5667], ["Ga", 0.1667, 0.6667, 0.5258], ["Ga", 0.334, 0.0006, 0.5261], ["Ga", 0.1674, 0.1676, 0.5256], ["Ga", 0.3337, 0.5001, 0.5259], ["Ga", 0.5, 0.8338, 0.5257], ["Ga", 0.5004, 0.3331, 0.5263], ["Ga", 0.6658, 0.6661, 0.5256], ["Ga", 0.8332, 0.0, 0.525], ["Ga", 0.666, 0.1667, 0.5257], ["Ga", 0.8333, 0.4992, 0.5254], ["Ga", 0.0002, 0.8332, 0.5263], ["Ga", 0.0004, 0.334, 0.526], ["N", 0.0, 0.5, 0.5124], ["N", 0.1667, 0.8333, 0.5124], ["N", 0.0, 0.0, 0.5124], ["N", 0.1667, 0.3333, 0.5124], ["N", 0.3333, 0.6667, 0.5124], ["N", 0.3333, 0.1667, 0.5124], ["N", 0.5, 0.5, 0.5124], ["N", 0.6667, 0.8333, 0.5124], ["N", 0.5, 0.0, 0.5124], ["N", 0.6667, 0.3333, 0.5124], ["N", 0.8333, 0.6667, 0.5124], ["N", 0.8333, 0.1667, 0.5124], ["Ga", 0.0, 0.5, 0.472], ["Ga", 0.1667, 0.8333, 0.472], ["Ga", 0.0, 0.0, 0.472], ["Ga", 0.1667, 0.3333, 0.472], ["Ga", 0.3333, 0.6667, 0.472], ["Ga", 0.3333, 0.1667, 0.472], ["Ga", 0.5, 0.5, 0.472], ["Ga", 0.6667, 0.8333, 0.472], ["Ga", 0.5, 0.0, 0.472], ["Ga", 0.6667, 0.3333, 0.472], ["Ga", 0.8333, 0.6667, 0.472], ["Ga", 0.8333, 0.1667, 0.472], ["N", 0.1667, 0.6667, 0.4588], ["N", 0.3333, 1.0, 0.4588], ["N", 0.1667, 0.1667, 0.4588], ["N", 0.3333, 0.5, 0.4588], ["N", 0.5, 0.8333, 0.4588], ["N", 0.5, 0.3333, 0.4588], ["N", 0.6667, 0.6667, 0.4588], ["N", 0.8333, 1.0, 0.4588], ["N", 0.6667, 0.1667, 0.4588], ["N", 0.8333, 0.5, 0.4588], ["N", 0.0, 0.8333, 0.4588], ["N", 1.0, 0.3333, 0.4588], ["Ga", 0.1667, 0.6667, 0.4184], ["Ga", 0.3333, 1.0, 0.4184], ["Ga", 0.1667, 0.1667, 0.4184], ["Ga", 0.3333, 0.5, 0.4184], ["Ga", 0.5, 0.8333, 0.4184], ["Ga", 0.5, 0.3333, 0.4184], ["Ga", 0.6667, 0.6667, 0.4184], ["Ga", 0.8333, 1.0, 0.4184], ["Ga", 0.6667, 0.1667, 0.4184], ["Ga", 0.8333, 0.5, 0.4184], ["Ga", 0.0, 0.8333, 0.4184], ["Ga", 1.0, 0.3333, 0.4184], ["N", 0.0, 0.5, 0.4052], ["N", 0.1667, 0.8333, 0.4052], ["N", 0.0, 0.0, 0.4052], ["N", 0.1667, 0.3333, 0.4052], ["N", 0.3333, 0.6667, 0.4052], ["N", 0.3333, 0.1667, 0.4052], ["N", 0.5, 0.5, 0.4052], ["N", 0.6667, 0.8333, 0.4052], ["N", 0.5, 0.0, 0.4052], ["N", 0.6667, 0.3333, 0.4052], ["N", 0.8333, 0.6667, 0.4052], ["N", 0.8333, 0.1667, 0.4052], ["Ga", 0.0, 0.5, 0.3648], ["Ga", 0.1667, 0.8333, 0.3648], ["Ga", 0.0, 0.0, 0.3648], ["Ga", 0.1667, 0.3333, 0.3648], ["Ga", 0.3333, 0.6667, 0.3648], ["Ga", 0.3333, 0.1667, 0.3648], ["Ga", 0.5, 0.5, 0.3648], ["Ga", 0.6667, 0.8333, 0.3648], ["Ga", 0.5, 0.0, 0.3648], ["Ga", 0.6667, 0.3333, 0.3648], ["Ga", 0.8333, 0.6667, 0.3648], ["Ga", 0.8333, 0.1667, 0.3648], ["N", 0.1667, 0.6667, 0.3515], ["N", 0.3333, 1.0, 0.3515], ["N", 0.1667, 0.1667, 0.3515], ["N", 0.3333, 0.5, 0.3515], ["N", 0.5, 0.8333, 0.3515], ["N", 0.5, 0.3333, 0.3515], ["N", 0.6667, 0.6667, 0.3515], ["N", 0.8333, 1.0, 0.3515], ["N", 0.6667, 0.1667, 0.3515], ["N", 0.8333, 0.5, 0.3515], ["N", 0.0, 0.8333, 0.3515], ["N", 1.0, 0.3333, 0.3515], ["H", 0.3333, 1.0, 0.3305], ["H", 0.1667, 0.1667, 0.3305], ["H", 0.3333, 0.5, 0.3305], ["H", 0.5, 0.8333, 0.3305], ["H", 0.6667, 0.6667, 0.3305], ["H", 0.6667, 0.1667, 0.3305], ["H", 0.8333, 0.5, 0.3305], ["H", 0.0, 0.8333, 0.3305], ["H", 1.0, 0.3333, 0.3305], ["Ga", 0.0, 0.5028, 0.9993], ["Ga", 0.1586, 0.8302, 0.0034], ["Ga", 0.999, 0.0002, 0.002], ["Ga", 0.175, 0.3324, 0.999], ["Ga", 0.3317, 0.6707, 0.9995], ["Ga", 0.329, 0.1587, 0.0002], ["Ga", 0.501, 0.5086, 0.9995], ["Ga", 0.6686, 0.8347, 0.0003], ["Ga", 0.4985, 0.0023, 0.0001], ["Ga", 0.6668, 0.3336, 0.9995], ["Ga", 0.8284, 0.6672, 0.998], ["Ga", 0.8322, 0.1651, 1.0], ["N", 0.1645, 0.6658, 0.0144], ["N", 0.33, 0.996, 0.0146], ["N", 0.1677, 0.1656, 0.0139], ["N", 0.3319, 0.5038, 0.0128], ["N", 0.5014, 0.8358, 0.0122], ["N", 0.4964, 0.3334, 0.011], ["N", 0.6683, 0.6693, 0.0143], ["N", 0.833, 0.0008, 0.0141], ["N", 0.6672, 0.1678, 0.0131], ["N", 0.8333, 0.503, 0.0123], ["N", 0.9911, 0.8309, 0.0144], ["N", 0.0039, 0.334, 0.0107], ["Ga", 0.1665, 0.666, 0.054], ["Ga", 0.3332, 0.9997, 0.0543], ["Ga", 0.1671, 0.1668, 0.0539], ["Ga", 0.3332, 0.5008, 0.0532], ["Ga", 0.5003, 0.8336, 0.0531], ["Ga", 0.4996, 0.3337, 0.0526], ["Ga", 0.6677, 0.6673, 0.0537], ["Ga", 0.8329, 0.9997, 0.0539], ["Ga", 0.6668, 0.1668, 0.0534], ["Ga", 0.8337, 0.5015, 0.0529], ["Ga", 0.9975, 0.8322, 0.0541], ["Ga", 0.001, 0.3337, 0.0526], ["N", 0.0, 0.5, 0.0668], ["N", 0.1667, 0.8333, 0.0668], ["N", 0.0, 0.0, 0.0668], ["N", 0.1667, 0.3333, 0.0668], ["N", 0.3333, 0.6667, 0.0668], ["N", 0.3333, 0.1667, 0.0668], ["N", 0.5, 0.5, 0.0668], ["N", 0.6667, 0.8333, 0.0668], ["N", 0.5, 0.0, 0.0668], ["N", 0.6667, 0.3333, 0.0668], ["N", 0.8333, 0.6667, 0.0668], ["N", 0.8333, 0.1667, 0.0668], ["Ga", 0.0, 0.5, 0.1072], ["Ga", 0.1667, 0.8333, 0.1072], ["Ga", 0.0, 0.0, 0.1072], ["Ga", 0.1667, 0.3333, 0.1072], ["Ga", 0.3333, 0.6667, 0.1072], ["Ga", 0.3333, 0.1667, 0.1072], ["Ga", 0.5, 0.5, 0.1072], ["Ga", 0.6667, 0.8333, 0.1072], ["Ga", 0.5, 0.0, 0.1072], ["Ga", 0.6667, 0.3333, 0.1072], ["Ga", 0.8333, 0.6667, 0.1072], ["Ga", 0.8333, 0.1667, 0.1072], ["N", 0.1667, 0.6667, 0.1204], ["N", 0.3333, 1.0, 0.1204], ["N", 0.1667, 0.1667, 0.1204], ["N", 0.3333, 0.5, 0.1204], ["N", 0.5, 0.8333, 0.1204], ["N", 0.5, 0.3333, 0.1204], ["N", 0.6667, 0.6667, 0.1204], ["N", 0.8333, 1.0, 0.1204], ["N", 0.6667, 0.1667, 0.1204], ["N", 0.8333, 0.5, 0.1204], ["N", 0.0, 0.8333, 0.1204], ["N", 1.0, 0.3333, 0.1204], ["Ga", 0.1667, 0.6667, 0.1608], ["Ga", 0.3333, 1.0, 0.1608], ["Ga", 0.1667, 0.1667, 0.1608], ["Ga", 0.3333, 0.5, 0.1608], ["Ga", 0.5, 0.8333, 0.1608], ["Ga", 0.5, 0.3333, 0.1608], ["Ga", 0.6667, 0.6667, 0.1608], ["Ga", 0.8333, 1.0, 0.1608], ["Ga", 0.6667, 0.1667, 0.1608], ["Ga", 0.8333, 0.5, 0.1608], ["Ga", 0.0, 0.8333, 0.1608], ["Ga", 1.0, 0.3333, 0.1608], ["N", 0.0, 0.5, 0.1741], ["N", 0.1667, 0.8333, 0.1741], ["N", 0.0, 0.0, 0.1741], ["N", 0.1667, 0.3333, 0.1741], ["N", 0.3333, 0.6667, 0.1741], ["N", 0.3333, 0.1667, 0.1741], ["N", 0.5, 0.5, 0.1741], ["N", 0.6667, 0.8333, 0.1741], ["N", 0.5, 0.0, 0.1741], ["N", 0.6667, 0.3333, 0.1741], ["N", 0.8333, 0.6667, 0.1741], ["N", 0.8333, 0.1667, 0.1741], ["Ga", 0.0, 0.5, 0.2145], ["Ga", 0.1667, 0.8333, 0.2145], ["Ga", 0.0, 0.0, 0.2145], ["Ga", 0.1667, 0.3333, 0.2145], ["Ga", 0.3333, 0.6667, 0.2145], ["Ga", 0.3333, 0.1667, 0.2145], ["Ga", 0.5, 0.5, 0.2145], ["Ga", 0.6667, 0.8333, 0.2145], ["Ga", 0.5, 0.0, 0.2145], ["Ga", 0.6667, 0.3333, 0.2145], ["Ga", 0.8333, 0.6667, 0.2145], ["Ga", 0.8333, 0.1667, 0.2145], ["N", 0.1667, 0.6667, 0.2277], ["N", 0.3333, 1.0, 0.2277], ["N", 0.1667, 0.1667, 0.2277], ["N", 0.3333, 0.5, 0.2277], ["N", 0.5, 0.8333, 0.2277], ["N", 0.5, 0.3333, 0.2277], ["N", 0.6667, 0.6667, 0.2277], ["N", 0.8333, 1.0, 0.2277], ["N", 0.6667, 0.1667, 0.2277], ["N", 0.8333, 0.5, 0.2277], ["N", 0.0, 0.8333, 0.2277], ["N", 1.0, 0.3333, 0.2277], ["H", 0.3333, 1.0, 0.2487], ["H", 0.1667, 0.1667, 0.2487], ["H", 0.3333, 0.5, 0.2487], ["H", 0.5, 0.8333, 0.2487], ["H", 0.6667, 0.6667, 0.2487], ["H", 0.6667, 0.1667, 0.2487], ["H", 0.8333, 0.5, 0.2487], ["H", 0.0, 0.8333, 0.2487], ["H", 1.0, 0.3333, 0.2487], ["O", 0.3469, 0.6828, 0.6169], ["Nb", 0.6512, 0.3518, 0.7921], ["O", 0.686, 0.8444, 0.6161], ["O", 0.4796, 0.4793, 0.6179], ["O", 0.3272, 0.8675, 0.7521], ["O", 0.2612, 0.7249, 0.8623], ["O", 0.2155, 0.8427, 0.6166], ["Nb", 0.3227, 0.2839, 0.9333], ["O", 0.9384, 0.7617, 0.6941], ["Nb", 0.8461, 0.5145, 0.6375], ["O", 0.3612, 0.4244, 0.9083], ["O", 0.301, 0.6961, 0.9628], ["Nb", 0.4868, 0.6162, 0.895], ["O", 0.4255, 0.1455, 0.7091], ["O", 0.1997, 0.1086, 0.9165], ["O", 0.6328, 0.7244, 0.7078], ["O", 0.0062, 0.0993, 0.8596], ["Nb", 0.8376, 0.0099, 0.9369], ["O", 0.9645, 0.6886, 0.8178], ["Nb", 0.8954, 0.9907, 0.8271], ["O", 0.6308, 0.4768, 0.7691], ["O", 0.7364, 0.4663, 0.9207], ["O", 0.6992, 0.4646, 0.826], ["B", 0.4008, 0.7869, 0.8568], ["O", 0.6028, 0.2085, 0.7599], ["Nb", 0.7056, 0.1795, 0.6449], ["O", 0.8279, 0.8075, 0.8355], ["O", 0.2798, 0.9187, 0.9313], ["O", 0.9894, 0.0435, 0.6148], ["O", 0.1028, 0.807, 0.9667], ["O", 0.9499, 0.3341, 0.8757], ["B", 0.5002, 0.0897, 0.6953], ["O", 0.6969, 0.327, 0.6181], ["O", 0.7001, 0.3434, 0.9627], ["O", 0.6943, 0.831, 0.9616], ["O", 0.0752, 0.532, 0.8263], ["O", 0.9406, 0.5811, 0.8668], ["O", 0.3518, 0.5104, 0.6701], ["O", 0.7847, 0.5465, 0.6731], ["O", 0.4726, 0.7147, 0.8609], ["O", 0.0087, 0.7512, 0.6477], ["Nb", 0.3883, 0.8314, 0.6398], ["B", 0.3617, 0.0098, 0.9519], ["O", 0.777, 0.6644, 0.9594], ["O", 0.4723, 0.916, 0.8446], ["O", 0.8309, 0.3422, 0.6602], ["Nb", 0.6087, 0.5824, 0.7392], ["O", 0.3953, 0.6132, 0.805], ["B", 0.6487, 0.3734, 0.9407], ["O", 0.7818, 0.6024, 0.6145], ["O", 0.2432, 0.3169, 0.9637], ["O", 0.021, 0.5361, 0.9614], ["O", 0.4056, 0.689, 0.9124], ["O", 0.3003, 0.0905, 0.9623], ["Nb", 0.4512, 0.0737, 0.7427], ["Nb", 0.3527, 0.4872, 0.8353], ["O", 0.475, 0.7938, 0.6697], ["O", 0.9893, 0.1631, 0.9163], ["Nb", 0.0396, 0.5947, 0.7937], ["Nb", 0.3251, 0.3907, 0.6405], ["O", 0.3174, 0.1784, 0.6174], ["Nb", 0.8214, 0.6615, 0.916], ["O", 0.1806, 0.9867, 0.6504], ["O", 0.1103, 0.7869, 0.7769], ["O", 0.2804, 0.0324, 0.7692], ["O", 0.4748, 0.0165, 0.963], ["O", 0.7652, 0.9849, 0.8008], ["O", 0.2461, 0.819, 0.6624], ["B", 0.2538, 0.12, 0.6424], ["O", 0.9113, 0.8829, 0.9204], ["Nb", 0.9006, 0.1516, 0.8817], ["O", 0.8838, 0.8729, 0.6593], ["O", 0.3732, 0.6818, 0.7288], ["O", 0.5057, 0.3163, 0.9366], ["O", 0.7607, 0.0593, 0.6628], ["O", 0.9937, 0.5265, 0.6173], ["O", 0.5385, 0.113, 0.6687], ["O", 0.5588, 0.6916, 0.7625], ["O", 0.4893, 0.4996, 0.8576], ["B", 0.9498, 0.8024, 0.6669], ["O", 0.6602, 0.1872, 0.8126], ["O", 0.2651, 0.0433, 0.8339], ["O", 0.1802, 0.3584, 0.6176], ["O", 0.2005, 0.6064, 0.7746], ["O", 0.0216, 0.7424, 0.9192], ["Nb", 0.4003, 0.7155, 0.7711], ["O", 0.4602, 0.2534, 0.7988], ["Nb", 0.1571, 0.68, 0.9412], ["Nb", 0.8303, 0.9768, 0.6366], ["O", 0.7394, 0.0103, 0.9058], ["O", 0.7635, 0.5799, 0.7212], ["O", 0.2192, 0.4646, 0.8613], ["O", 0.7618, 0.0495, 0.8499], ["O", 0.2703, 0.2235, 0.6609], ["Nb", 0.2576, 0.1342, 0.8066], ["O", 0.762, 0.6629, 0.8804], ["O", 0.272, 0.3091, 0.8191], ["O", 0.822, 0.1218, 0.963], ["O", 0.4994, 0.893, 0.7888], ["O", 0.5149, 0.9987, 0.6189], ["Nb", 0.0971, 0.9377, 0.9374], ["O", 0.6441, 0.6769, 0.9225], ["O", 0.8097, 0.1421, 0.6154], ["O", 0.8665, 0.4516, 0.7829], ["O", 0.4478, 0.4779, 0.7218], ["O", 0.5323, 0.0143, 0.714], ["O", 0.5235, 0.5766, 0.9645], ["B", 0.2292, 0.8856, 0.7667], ["Nb", 0.8288, 0.6274, 0.844], ["Nb", 0.6231, 0.0112, 0.819], ["O", 0.1246, 0.5775, 0.9076], ["B", 0.8291, 0.6273, 0.6966], ["O", 0.0494, 0.0497, 0.8039], ["Nb", 0.0957, 0.5437, 0.8688], ["B", 0.6493, 0.683, 0.9537], ["O", 0.0106, 0.0057, 0.9636], ["Nb", 0.4529, 0.6584, 0.6976], ["B", 0.1613, 0.8518, 0.6435]]}, "definitions": "The barrier for holes is the channel's valence edge less the insulator's, and that for electrons is the insulator's conduction edge less the channel's. By our own rule, the glass's valence edge passes over one filled level for every 20 anions, which in oxides usually puts it 0.2 to 0.7 eV under the highest, and with nitrogen can put it further. Its conduction edge passes over up to as many empty levels that are spread over fewer than ten atoms.", "run_times": ["r²SCAN and HSE06 on the channel's crystal (4 atoms): 11 s on 16 vCPUs (Intel Xeon).", "melt, quench and vibrations of the glass with PET-MAD, 6 runs (109 atoms): 901 to 1,886 s each on 4 vCPUs (AMD EPYC, Intel Xeon).", "r²SCAN relaxation of the glass in the DFT code, 6 runs (109 atoms): 312 to 1,096 s each on 16 vCPUs (AMD EPYC, Intel Xeon).", "levels of the glass in the DFT code, once with HSE06 and twice with dielectric-dependent PBE0, 6 runs (109 atoms): 533 to 771 s each on 16 vCPUs (AMD EPYC, Intel Xeon).", "melt and quench of the insulator on the channel with PET-MAD, 10 runs (286 atoms): 765 to 1,437 s each on 16 vCPUs (AMD EPYC, Intel Xeon).", "r²SCAN relaxation of the stack in the DFT code, 10 runs (376 atoms): 682 to 1,207 s each on 16 vCPUs (Intel Xeon)."]}